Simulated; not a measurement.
{"formula": "CeBr2Cl2", "space_group": "P2/c", "property": "effective masses", "method": {"name": "r²SCAN+rVV10 without spin–orbit coupling or phonons, as the bare bands' conductivity masses, averaged over each edge's carriers at 300 K", "program": "The DFT code and BoltzTraP2 26.3.1"}, "notes": ["A carrier's mass is the harmonic mean over directions.", "The distance to the next band is the least at one k-point, among the states within 0.1 eV of the edge.", "A density-of-states mass gives the effective density of states at 300 K, and can lie under the conductivity mass where a band isn't parabolic.", "Values are capped at 50 mₑ. A heavier mass is only rough, and the interpolation's noise can make it far too light.", "Coordinates of k are in the reciprocal axes of the conventional cell.", "The remaining notes are on the crystal's structure and ground state.", "The gap of a halide in r²SCAN+rVV10 is typically 25 to 35% too narrow, by our tests."], "caution": "Some of these results are doubtful; see the notes after them.", "structure": {"cell": {"a": 6.612, "b": 7.768, "c": 6.816, "beta": 109.66}, "sites": [["Ce", "2e", 0, 0.1583, 0.25], ["Br", "4g", 0.2658, 0.3811, 0.5024], ["Cl", "4g", 0.2328, 0.1048, 0.9965]], "relaxed_in": "r²SCAN+rVV10", "starting_structure": "a calculated one, made by putting other elements into a structure from the Materials Project or the Crystallography Open Database and relaxing it with the learned potential PET-OMat"}, "values": {"electron_mass_mₑ": "over 50", "electron_masses_by_direction_mₑ": {"at 3° from c": "over 50", "along b": "over 50", "at 3° from the normal to the bc plane": "over 50"}, "electron_density_of_states_mass_mₑ": 43, "effective_density_of_conduction_states_at_300_K_per_cm3": 7.1e+21, "conduction_bottom_at": "zone-boundary point k = (0.5, 0.5, 0)", "distance_to_the_next_conduction_band_eV": 0.0, "hole_mass_mₑ": 4.4, "hole_masses_by_direction_mₑ": {"along [101]": 2.5, "along b": 4.5, "along [10−1]": 16}, "hole_density_of_states_mass_mₑ": 7.8, "effective_density_of_valence_states_at_300_K_per_cm3": 5.5e+20, "valence_top_at": "near k = (0.25, 0, −0.34)", "distance_to_the_next_valence_band_eV": 0.0}, "ground_state": {"method": "r²SCAN+rVV10", "program": "dft", "energy_above_hull_meV_per_atom": 92, "magnetic_order": "none"}, "notes_on_the_results": {"notes": ["Electrons, whose edge lies at the zone-boundary point k = (0.5, 0.5, 0): 210 mₑ at 3° from c, 770 along b and 850 at 3° from the normal to the bc plane, with a harmonic mean of 420. Their density-of-states mass, with all bands and valleys, is 42.9 mₑ. At the edge's own wavevector, the next band lies 0.02 eV higher. Among the states within 0.1 eV of the edge, that vertical distance falls to zero.", "HSE06 puts the conduction bottom at zone-boundary point k = (0.5, 0, 0), so the electrons' masses may differ from these.", "The gap of these bands, 1.18 eV, is well under HSE06's with spin–orbit coupling, 2.00, so their edges may be other states than the real ones, or have other shapes.", "The conduction band may be cerium's 4f, which r²SCAN misplaces."], "on_the_method": {"known_error": "We have no test on bands as narrow as its electrons' and holes', whose masses depend strongly on the functional, and whose real carriers often hop as small polarons."}}, "run_times": {"this_property": ["r²SCAN+rVV10 single point with band energies, 5 runs (10 atoms, 36 k-points): from 8 s (bands at 263 k-points) to 24 s (bands at 320 k-points) on 16 vCPUs, summing to 82 s.", "r²SCAN+rVV10 single point with band energies, 2 runs (10 atoms, 36 k-points): 9 s (bands at 5 k-points) and 14 s (bands at 1 k-point) on 4 vCPUs (Intel Xeon).", "BoltzTraP2, band interpolation and Boltzmann transport (10 atoms, 20 bands, 590 irreducible k-points): 46 s on 4 vCPUs (AMD EPYC).", "Together these used 26 vCPU-minutes."]}}